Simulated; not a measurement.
{"series": "On ScF₃(100) at its fivefold site, one Sc atom takes one CF₃COO after another", "what_changes": "their number", "about": "These values are gathered from the members' own records, and the series may have further members that aren't given here. A pair of members is compared in the methods that have both. The methods disagree on it if two put it in opposite orders, each by more than any stated margin, and it's otherwise too close to tell if one is within that margin. Signs are counted likewise. A percentage is null where the mean size is within the margin. Agreement between methods doesn't show that they're right.", "quantities": [{"quantity": "the energy to take up the last ligand from its acid, in eV", "methods_and_checks": ["A model of a step in thermal atomic layer etching. Materials and reagents are varied systematically, so this pair needn't be a known or workable etch. Each value is the energy of its equation's right side less the left, so a large positive one is a very unfavourable step. What isn't in square brackets is a gas. Each gas is the one written molecule, though some would condense or form dimers, as those of Al and Ga do strongly. Plane-wave PAW DFT, with no zero-point terms. Learned potentials proposed the structures, r²SCAN+rVV10 converged them, and any other method is a single point on those. RPBE has no dispersion term, so can put a state that dispersion binds, as it does a large adsorbed molecule, far too high. This sort missed our check against the temperatures at which chlorosilanes and TiCl₄ begin to etch fluoride powders, which tests only an order. Over 17 cases, the energy of an atom's whole removal from one flat face in r²SCAN+rVV10 put 28 of 38 like pairs (74%) in the measured order, where the mark was 75% and chance gives 50%. Those cases rest on seven slabs, and no other ligand or sort of surface was tested. With two or more ligands on the atom, one search alone can miss a far lower form. "], "members": [{"member": "1", "note": "[surface] + CF₃COOH → [Sc with 1 CF₃COO] + HF. Its own record lists a doubt.", "r²SCAN+rVV10": -0.75, "HSE06-D3(BJ)": -0.74, "rev-vdW-DF2": -0.61, "RPBE": -0.18, "ωB97M-V": -0.82}, {"member": "2", "note": "[Sc with 1 CF₃COO] + CF₃COOH → [Sc with 2 CF₃COO] + HF. By a learned potential, the surface with 2 CF₃COO on its Sc atom and 2 F fewer is metastable by about 0.7 eV. Its own record lists a doubt.", "r²SCAN+rVV10": -0.19, "HSE06-D3(BJ)": -0.04, "rev-vdW-DF2": 0.04, "RPBE": 0.82, "ωB97M-V": -0.2}, {"member": "3", "note": "[Sc with 2 CF₃COO] + CF₃COOH → [Sc with 3 CF₃COO] + HF. By a learned potential, the surface with 3 CF₃COO on its Sc atom and 3 F fewer is metastable by about 0.8 eV. Its own record lists a doubt.", "r²SCAN+rVV10": -0.15, "HSE06-D3(BJ)": 0.14, "rev-vdW-DF2": 0.12, "RPBE": 1.06, "ωB97M-V": -0.16}], "agreement": {"margin": 0.03, "all methods but RPBE": {"on_each_member's_sign": {"agree": 1, "disagree": 2}, "on_each_pair's_order": {"agree": 3, "disagree": 0}}, "all methods": {"on_each_member's_sign": {"agree": 1, "disagree": 2}, "on_each_pair's_order": {"agree": 3, "disagree": 0}}, "HSE06-D3(BJ) against r²SCAN+rVV10": {"on_each_member's_sign": {"agree": 2, "disagree": 1}, "on_each_pair's_order": {"agree": 3, "disagree": 0}, "mean_difference": 0.15, "mean_absolute_difference_as_percent_of_the_mean_size": 41.3, "mean_absolute_difference_in_changes_between_members_as_percent_of_their_mean_size": 46.7}, "rev-vdW-DF2 against r²SCAN+rVV10": {"on_each_member's_sign": {"agree": 1, "disagree": 2}, "on_each_pair's_order": {"agree": 3, "disagree": 0}, "mean_difference": 0.213, "mean_absolute_difference_as_percent_of_the_mean_size": 58.7, "mean_absolute_difference_in_changes_between_members_as_percent_of_their_mean_size": 21.7}, "ωB97M-V against r²SCAN+rVV10": {"on_each_member's_sign": {"agree": 3, "disagree": 0}, "on_each_pair's_order": {"agree": 3, "disagree": 0}, "mean_difference": -0.03, "mean_absolute_difference_as_percent_of_the_mean_size": 8.3, "mean_absolute_difference_in_changes_between_members_as_percent_of_their_mean_size": 10.0}, "RPBE against r²SCAN+rVV10": {"on_each_member's_sign": {"agree": 1, "disagree": 2}, "on_each_pair's_order": {"agree": 3, "disagree": 0}, "mean_difference": 0.93, "mean_absolute_difference_as_percent_of_the_mean_size": 256.0, "mean_absolute_difference_in_changes_between_members_as_percent_of_their_mean_size": 106.7}}}, {"quantity": "the energy for the atom to leave with its ligands, in eV", "methods_and_checks": ["A model of a step in thermal atomic layer etching. Materials and reagents are varied systematically, so this pair needn't be a known or workable etch. Each value is the energy of its equation's right side less the left, so a large positive one is a very unfavourable step. What isn't in square brackets is a gas. Each gas is the one written molecule, though some would condense or form dimers, as those of Al and Ga do strongly. Plane-wave PAW DFT, with no zero-point terms. Learned potentials proposed the structures, r²SCAN+rVV10 converged them, and any other method is a single point on those. RPBE has no dispersion term, so can put a state that dispersion binds, as it does a large adsorbed molecule, far too high. This sort missed our check against the temperatures at which chlorosilanes and TiCl₄ begin to etch fluoride powders, which tests only an order. Over 17 cases, the energy of an atom's whole removal from one flat face in r²SCAN+rVV10 put 28 of 38 like pairs (74%) in the measured order, where the mark was 75% and chance gives 50%. Those cases rest on seven slabs, and no other ligand or sort of surface was tested. With two or more ligands on the atom, one search alone can miss a far lower form. "], "members": [{"member": "1", "note": "[Sc with 1 CF₃COO] → [vacancy] + ScF₂(CF₃COO). In r²SCAN+rVV10 the vacancy can heal by 0.5 eV. Its own record lists a doubt.", "r²SCAN+rVV10": 5.43, "HSE06-D3(BJ)": 5.92, "rev-vdW-DF2": 5.09, "RPBE": 4.55, "ωB97M-V": 5.57}, {"member": "2", "note": "[Sc with 2 CF₃COO] → [vacancy] + ScF(CF₃COO)₂. By a learned potential, the surface with 2 CF₃COO on its Sc atom and 2 F fewer is metastable by about 0.7 eV. In r²SCAN+rVV10 the vacancy can heal by 0.5 eV. Its own record lists a doubt.", "r²SCAN+rVV10": 5.52, "HSE06-D3(BJ)": 5.85, "rev-vdW-DF2": 5.02, "RPBE": 3.82, "ωB97M-V": 5.66}, {"member": "3", "note": "[Sc with 3 CF₃COO] → [vacancy] + Sc(CF₃COO)₃. By a learned potential, the surface with 3 CF₃COO on its Sc atom and 3 F fewer is metastable by about 0.8 eV. In r²SCAN+rVV10 the vacancy can heal by 0.5 eV. Its own record lists a doubt.", "r²SCAN+rVV10": 5.75, "HSE06-D3(BJ)": 5.79, "rev-vdW-DF2": 5.06, "RPBE": 3.09, "ωB97M-V": 5.86}], "agreement": {"margin": 0.03, "all methods but RPBE": {"on_each_member's_sign": {"agree": 3, "disagree": 0}, "on_each_pair's_order": {"agree": 0, "disagree": 3}}, "all methods": {"on_each_member's_sign": {"agree": 3, "disagree": 0}, "on_each_pair's_order": {"agree": 0, "disagree": 3}}, "HSE06-D3(BJ) against r²SCAN+rVV10": {"on_each_member's_sign": {"agree": 3, "disagree": 0}, "on_each_pair's_order": {"agree": 0, "disagree": 3}, "mean_difference": 0.287, "mean_absolute_difference_as_percent_of_the_mean_size": 5.1, "mean_absolute_difference_in_changes_between_members_as_percent_of_their_mean_size": 140.6}, "rev-vdW-DF2 against r²SCAN+rVV10": {"on_each_member's_sign": {"agree": 3, "disagree": 0}, "on_each_pair's_order": {"agree": 1, "disagree": 1, "too_close_to_tell": 1}, "mean_difference": -0.51, "mean_absolute_difference_as_percent_of_the_mean_size": 9.2, "mean_absolute_difference_in_changes_between_members_as_percent_of_their_mean_size": 109.4}, "ωB97M-V against r²SCAN+rVV10": {"on_each_member's_sign": {"agree": 3, "disagree": 0}, "on_each_pair's_order": {"agree": 3, "disagree": 0}, "mean_difference": 0.13, "mean_absolute_difference_as_percent_of_the_mean_size": 2.3, "mean_absolute_difference_in_changes_between_members_as_percent_of_their_mean_size": 9.4}, "RPBE against r²SCAN+rVV10": {"on_each_member's_sign": {"agree": 3, "disagree": 0}, "on_each_pair's_order": {"agree": 0, "disagree": 3}, "mean_difference": -1.75, "mean_absolute_difference_as_percent_of_the_mean_size": 31.4, "mean_absolute_difference_in_changes_between_members_as_percent_of_their_mean_size": 556.2}}}, {"quantity": "the energy of the whole removal from this site, in eV", "methods_and_checks": ["A model of a step in thermal atomic layer etching. Materials and reagents are varied systematically, so this pair needn't be a known or workable etch. Each value is the energy of its equation's right side less the left, so a large positive one is a very unfavourable step. What isn't in square brackets is a gas. Each gas is the one written molecule, though some would condense or form dimers, as those of Al and Ga do strongly. Plane-wave PAW DFT, with no zero-point terms. Learned potentials proposed the structures, r²SCAN+rVV10 converged them, and any other method is a single point on those. RPBE has no dispersion term, so can put a state that dispersion binds, as it does a large adsorbed molecule, far too high. This sort missed our check against the temperatures at which chlorosilanes and TiCl₄ begin to etch fluoride powders, which tests only an order. Over 17 cases, the energy of an atom's whole removal from one flat face in r²SCAN+rVV10 put 28 of 38 like pairs (74%) in the measured order, where the mark was 75% and chance gives 50%. Those cases rest on seven slabs, and no other ligand or sort of surface was tested. With two or more ligands on the atom, one search alone can miss a far lower form. "], "members": [{"member": "1", "note": "[surface] + CF₃COOH → [vacancy] + ScF₂(CF₃COO) + HF. In r²SCAN+rVV10 the vacancy can heal by 0.5 eV. Its own record lists a doubt.", "r²SCAN+rVV10": 4.68, "HSE06-D3(BJ)": 5.17, "rev-vdW-DF2": 4.48, "RPBE": 4.38, "ωB97M-V": 4.75}, {"member": "2", "note": "[surface] + 2 CF₃COOH → [vacancy] + ScF(CF₃COO)₂ + 2 HF. In r²SCAN+rVV10 the vacancy can heal by 0.5 eV. Its own record lists a doubt.", "r²SCAN+rVV10": 4.57, "HSE06-D3(BJ)": 5.07, "rev-vdW-DF2": 4.45, "RPBE": 4.47, "ωB97M-V": 4.64}, {"member": "3", "note": "[surface] + 3 CF₃COOH → [vacancy] + Sc(CF₃COO)₃ + 3 HF. In r²SCAN+rVV10 the vacancy can heal by 0.5 eV. Its own record lists a doubt.", "r²SCAN+rVV10": 4.65, "HSE06-D3(BJ)": 5.15, "rev-vdW-DF2": 4.61, "RPBE": 4.8, "ωB97M-V": 4.68}], "agreement": {"margin": 0.03, "all methods but RPBE": {"on_each_member's_sign": {"agree": 3, "disagree": 0}, "on_each_pair's_order": {"agree": 1, "disagree": 1, "too_close_to_tell": 1}}, "all methods": {"on_each_member's_sign": {"agree": 3, "disagree": 0}, "on_each_pair's_order": {"agree": 1, "disagree": 2}}, "HSE06-D3(BJ) against r²SCAN+rVV10": {"on_each_member's_sign": {"agree": 3, "disagree": 0}, "on_each_pair's_order": {"agree": 2, "disagree": 0, "too_close_to_tell": 1}, "mean_difference": 0.497, "mean_absolute_difference_as_percent_of_the_mean_size": 10.7, "mean_absolute_difference_in_changes_between_members_as_percent_of_their_mean_size": 9.1}, "rev-vdW-DF2 against r²SCAN+rVV10": {"on_each_member's_sign": {"agree": 3, "disagree": 0}, "on_each_pair's_order": {"agree": 1, "disagree": 0, "too_close_to_tell": 2}, "mean_difference": -0.12, "mean_absolute_difference_as_percent_of_the_mean_size": 2.6, "mean_absolute_difference_in_changes_between_members_as_percent_of_their_mean_size": 145.5}, "ωB97M-V against r²SCAN+rVV10": {"on_each_member's_sign": {"agree": 3, "disagree": 0}, "on_each_pair's_order": {"agree": 2, "disagree": 0, "too_close_to_tell": 1}, "mean_difference": 0.0567, "mean_absolute_difference_as_percent_of_the_mean_size": 1.2, "mean_absolute_difference_in_changes_between_members_as_percent_of_their_mean_size": 36.4}, "RPBE against r²SCAN+rVV10": {"on_each_member's_sign": {"agree": 3, "disagree": 0}, "on_each_pair's_order": {"agree": 1, "disagree": 1, "too_close_to_tell": 1}, "mean_difference": -0.0833, "mean_absolute_difference_as_percent_of_the_mean_size": 4.0, "mean_absolute_difference_in_changes_between_members_as_percent_of_their_mean_size": 409.1}}}, {"quantity": "the energy of the whole removal from the bulk crystal, in eV", "methods_and_checks": ["A model of a step in thermal atomic layer etching. Materials and reagents are varied systematically, so this pair needn't be a known or workable etch. Each value is the energy of its equation's right side less the left, so a large positive one is a very unfavourable step. What isn't in square brackets is a gas. Each gas is the one written molecule, though some would condense or form dimers, as those of Al and Ga do strongly. Plane-wave PAW DFT, with no zero-point terms. Learned potentials proposed the structures, r²SCAN+rVV10 converged them, and any other method is a single point on those. RPBE has no dispersion term, so can put a state that dispersion binds, as it does a large adsorbed molecule, far too high. This sort missed our check against the temperatures at which chlorosilanes and TiCl₄ begin to etch fluoride powders, which tests only an order. Over 17 cases, the energy of an atom's whole removal from one flat face in r²SCAN+rVV10 put 28 of 38 like pairs (74%) in the measured order, where the mark was 75% and chance gives 50%. Those cases rest on seven slabs, and no other ligand or sort of surface was tested. With two or more ligands on the atom, one search alone can miss a far lower form. "], "members": [{"member": "1", "note": "[Sc's share of the crystal] + CF₃COOH → ScF₂(CF₃COO) + HF. Its own record lists a doubt.", "r²SCAN+rVV10": 3.4, "HSE06-D3(BJ)": 3.34, "rev-vdW-DF2": 2.97, "RPBE": 2.29, "ωB97M-V": 3.44}, {"member": "2", "note": "[Sc's share of the crystal] + 2 CF₃COOH → ScF(CF₃COO)₂ + 2 HF. Its own record lists a doubt.", "r²SCAN+rVV10": 3.29, "HSE06-D3(BJ)": 3.24, "rev-vdW-DF2": 2.94, "RPBE": 2.38, "ωB97M-V": 3.33}, {"member": "3", "note": "[Sc's share of the crystal] + 3 CF₃COOH → Sc(CF₃COO)₃ + 3 HF. Its own record lists a doubt.", "r²SCAN+rVV10": 3.37, "HSE06-D3(BJ)": 3.32, "rev-vdW-DF2": 3.1, "RPBE": 2.7, "ωB97M-V": 3.38}], "agreement": {"margin": 0.03, "all methods but RPBE": {"on_each_member's_sign": {"agree": 3, "disagree": 0}, "on_each_pair's_order": {"agree": 1, "disagree": 1, "too_close_to_tell": 1}}, "all methods": {"on_each_member's_sign": {"agree": 3, "disagree": 0}, "on_each_pair's_order": {"agree": 1, "disagree": 2}}, "HSE06-D3(BJ) against r²SCAN+rVV10": {"on_each_member's_sign": {"agree": 3, "disagree": 0}, "on_each_pair's_order": {"agree": 2, "disagree": 0, "too_close_to_tell": 1}, "mean_difference": -0.0533, "mean_absolute_difference_as_percent_of_the_mean_size": 1.6, "mean_absolute_difference_in_changes_between_members_as_percent_of_their_mean_size": 9.1}, "rev-vdW-DF2 against r²SCAN+rVV10": {"on_each_member's_sign": {"agree": 3, "disagree": 0}, "on_each_pair's_order": {"agree": 1, "disagree": 0, "too_close_to_tell": 2}, "mean_difference": -0.35, "mean_absolute_difference_as_percent_of_the_mean_size": 10.4, "mean_absolute_difference_in_changes_between_members_as_percent_of_their_mean_size": 145.5}, "ωB97M-V against r²SCAN+rVV10": {"on_each_member's_sign": {"agree": 3, "disagree": 0}, "on_each_pair's_order": {"agree": 2, "disagree": 0, "too_close_to_tell": 1}, "mean_difference": 0.03, "mean_absolute_difference_as_percent_of_the_mean_size": 0.9, "mean_absolute_difference_in_changes_between_members_as_percent_of_their_mean_size": 27.3}, "RPBE against r²SCAN+rVV10": {"on_each_member's_sign": {"agree": 3, "disagree": 0}, "on_each_pair's_order": {"agree": 1, "disagree": 1, "too_close_to_tell": 1}, "mean_difference": -0.897, "mean_absolute_difference_as_percent_of_the_mean_size": 26.7, "mean_absolute_difference_in_changes_between_members_as_percent_of_their_mean_size": 400.0}}}]}